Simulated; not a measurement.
{"formula": "Na5V3F14", "space_group": "Cccm", "property": "orbital make-up of the electronic states", "method": {"name": "r²SCAN+U (U = 1 eV on V), with Löwdin's projections of the states", "program": "our DFT code", "known_error": "In our tests on eleven compounds of Cr to Ni, VASP's U, which acts on other orbitals than our DFT code's, gave the d states 1 to 9 points more of the valence edge, in one made the lowest empty state another band's, and moved the d states' centre up by up to 0.4 eV and the anion's p down by up to 0.6 in the five where those were compared, while another choice of orbitals often changes a share by 10 to 60% of itself."}, "notes": ["Our DFT code projects the states on free atoms' orbitals, made orthogonal by Löwdin's method, and our own script averages over energy, so counts and shares are approximate.", "A shell's centre is the mean energy of the middle 80% of its filled states, over all its element's atoms, and its marks are the means around their 10% and 90% points. Its count includes its share of the bonds, so a formally empty shell has one too.", "What a shell has below the lowest energy that is counted, as in the 2s bands of N, O and F, is left out, so its count can be short.", "Energies are from the valence-band top, and states are counted down to −12 eV. A shell may have gaps between its marks, so its centre is a mean and needn't be a level. Weight in a distant band can pull a mark far out, and the centre too.", "The U lowers the filled states of the shell that it acts on and raises the empty ones, so these figures depend on its size.", "The shares of the highest filled and the lowest empty state are means over any states that are degenerate with them. Those within 0.3 eV can differ, since a flatter band nearby can outweigh that state.", "The rest of the states lies in shells that aren't named, such as most elements' outer s, or in no orbital, as between the atoms. Most metals' empty p shells aren't projected on, so their neighbours' counts and shares take in part of that weight.", "The remaining notes are on the crystal's structure and ground state.", "The crystal's structure is within 0.1 Å of space group P4/mnc.", "In our tests on five chlorides and bromides, the gap in r²SCAN with a U was up to 1.5 eV too narrow. We have tested no fluoride, whose gap may be several eV too narrow.", "r²SCAN+U can choose the wrong magnetic order, or give one to a crystal that really has none.", "With a U, an order of the d orbitals can distort a crystal far more than it really does."], "caution": "The crystal's structure or ground state is in some doubt; see the notes after the results.", "values": {"filled_shells": {"V 3d": {"electrons_per_atom": 2.9, "centre_eV": -2.4, "lower_mark_eV": -6.2, "upper_mark_eV": 0.0}, "F 2p": {"electrons_per_atom": 5.7, "centre_eV": -4.75, "lower_mark_eV": -6.2, "upper_mark_eV": -3.7}}, "shares_within_0.3_eV_of_the_valence_band_top_percent": {"V 3d": 82, "F 2p": 17, "the rest": 2}, "shares_within_0.3_eV_of_the_conduction_band_bottom_percent": {"V 3d": 87, "F 2p": 12, "the rest": 2}, "shares_of_the_highest_filled_state_percent": {"V 3d": 81, "F 2p": 18, "the rest": 2}, "shares_of_the_lowest_empty_state_percent": {"V 3d": 87, "F 2p": 11, "the rest": 2}}, "structure": {"cell": {"a": 10.284, "b": 10.331, "c": 10.342}, "sites": [["Na", "4e", 0.25, 0.25, 0], ["Na", "8g", 0.2199, 0, 0.25], ["Na", "8h", 0, 0.2786, 0.25], ["V", "4c", 0, 0, 0], ["V", "4d", 0, 0.5, 0], ["V", "4f", 0.25, 0.75, 0], ["F", "8k", 0.25, 0.25, 0.3156], ["F", "8l", 0.0789, 0.6767, 0], ["F", "8l", 0.1778, 0.9256, 0], ["F", "16m", 0.0711, 0.1141, 0.1282], ["F", "16m", 0.1125, 0.4274, 0.1283]], "relaxed_in": "r²SCAN+U (U = 1 eV on V)", "starting_structure": "a calculated one from the Materials Cloud three-dimensional crystals database, as copied in the data set Massive Atomic Diversity"}, "ground_state": {"method": "r²SCAN+U", "program": "our DFT code", "energy_above_hull_meV_per_atom": 10, "magnetic_order": "antiferromagnetic", "kind_of_order_is_decided_in_this_method": false}, "notes_on_the_results": {"notes": ["The remaining notes are on the crystal's structure and ground state.", "The crystal's relaxation began in space group P4/mnc with 44 atoms in the primitive cell, and didn't keep that symmetry.", "The magnetic order is undecided, since the lowest states are too close to rank with confidence.", "The electrons with a U may settle in several states, and this is the lowest that a search found in this cell."]}, "run_times": {"this_property": ["Our DFT code, r²SCAN+U single point with density of states (44 atoms, 48 k-points, 384-point k-mesh for the density of states, spin-polarised): 4.1 min on 16 vCPUs (AMD EPYC)."]}}